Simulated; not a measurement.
{"property": "migration barrier of a dopant or an impurity", "host": "Nb", "host_structure": "bcc", "guest": "F", "defect": "interstitial F", "definition": "The highest point of the lowest path that was found on which the guest can travel without end in at least one direction, counted from the defect's lowest form (a form is a relaxed local minimum). As for diffusion in equilibrium, the path needn't pass through that form, though a guest that starts there has to get out of it first. The guest may take a host atom's site while that atom stays beside it (within 3.3 Å for the lowest form, unless the path has a lower one, and about 4.7 Å on the way). It leaves out the energy to form the defect, and any trapping at others.", "method": "Plane-wave PAW DFT in our DFT code, on the host's r²SCAN lattice, with the supercell fixed and all atoms free. Forms were relaxed from many starts and joined by climbing-image elastic bands, in r²SCAN at 420 eV, in 128 sites with 2×2×2 k-points. In all it took 10 relaxations and 7 bands in r²SCAN. r²SCAN's barrier is from single points on the deciding structures, at 520 eV with 4×4×4 k-points. It has no spin polarisation. There is no zero-point, thermal, spin–orbit or added dispersion term.", "known_errors": "r²SCAN missed 13 measured barriers of H, C, N and O in elemental metals by 0.18 eV on average (at worst 0.60 too high). No compound was checked. The search can miss a lower form or path. A second one, with other random starts and twice the effort, moved 3 of 97 barriers by over 0.1 eV. VASP, on the same structures, came within 0.02 eV of 18 r²SCAN barriers of closed-shell defects in hosts with a gap, on average, and 0.11 at worst.", "migration_barrier_eV": {"r2SCAN": 0.56}, "r2SCAN_barrier_is_for_travel": "in all three dimensions", "directions": {"about": "These are r²SCAN's as relaxed, and those by extent count from form A. Directions and planes are in the conventional cell, and stand for their equivalents, which together may span more dimensions than one path does. All but the lowest had a lighter search, and so are upper bounds.", "r2SCAN_barriers_by_extent_of_travel_eV": {"in all three dimensions": 0.56}}, "path": {"about": "Structures and energies here are r²SCAN's as relaxed, before the final single points, and energies count from form A. A letter stands for all of a form's copies by symmetry, and a hop may be taken either way. Up to five of the lowest forms are listed, with those on the path. Other atoms than those named may lie well off their sites.", "forms": {"A": {"r2SCAN_energy_eV": 0.0, "is": "F between the sites. Nearest to the guest are 2 Nb at 2.10 Å and 4 Nb at 2.36 to 2.38 Å."}}, "hops": [{"hop": 1, "between": ["A", "A"], "largest_moves": "F by 1.6 Å", "r2SCAN_energies_along_it_eV": [0.0, 0.26, 0.56, 0.27, 0.0], "is_the_highest": true}], "a_sequence_of_hops_that_repeats": [1], "at_the_highest_saddle": "Nearest to the guest are 4 Nb at 2.13 Å."}, "r2SCAN_as_relaxed_by_sites_in_the_supercell_eV": {"128": 0.56}, "structures": {"about": "The cells are the host's r²SCAN ones. The atoms are those within 4.5 Å of the guest, in Å from it, as r²SCAN relaxed them. The saddle needn't lie beside the lowest form.", "space_group": "Im-3m (229)", "conventional_cell_ang": [[3.303, 0.0, 0.0], [0.0, 3.303, 0.0], [0.0, 0.0, 3.303]], "supercell_ang": [[0.0, 13.213, 0.0], [13.213, 0.0, 0.0], [0.0, 0.0, -13.213]], "lowest_form": ["F 0.00 0.00 0.00", "Nb 0.00 2.10 0.00", "Nb 0.00 -2.10 0.00", "Nb -1.68 0.00 -1.67", "Nb 1.68 0.00 -1.67", "Nb 1.68 0.00 1.69", "Nb -1.68 0.00 1.69", "Nb 0.00 1.66 -3.31", "Nb 0.00 -1.66 -3.31", "Nb 3.31 -1.66 0.00", "Nb 3.31 1.66 0.00", "Nb -3.31 1.66 0.00", "Nb -3.31 -1.66 0.00", "Nb 0.00 -1.66 3.32", "Nb 0.00 1.66 3.32", "Nb 1.69 3.37 1.68", "Nb -1.69 3.37 1.68", "Nb 1.69 -3.37 1.68", "Nb -1.69 -3.37 1.68", "Nb 1.69 3.37 -1.69", "Nb -1.68 3.37 -1.69", "Nb 1.68 -3.37 -1.69", "Nb -1.68 -3.37 -1.69"], "highest_saddle": ["F 0.00 0.00 0.00", "Nb -1.92 0.00 0.91", "Nb 0.00 1.92 -0.91", "Nb 1.92 0.00 0.91", "Nb 0.00 -1.92 -0.91", "Nb -1.70 0.00 -2.55", "Nb 0.00 1.70 2.55", "Nb 0.00 -1.70 2.55", "Nb 1.71 0.00 -2.55", "Nb -3.33 1.65 -0.84", "Nb -3.33 -1.66 -0.84", "Nb -1.65 3.33 0.84", "Nb 1.66 3.33 0.84", "Nb 1.66 -3.33 0.84", "Nb -1.65 -3.33 0.84", "Nb 3.33 -1.65 -0.84", "Nb 3.33 1.65 -0.84", "Nb -1.66 0.00 4.13", "Nb 0.00 -1.66 -4.13", "Nb 1.66 0.00 4.13", "Nb 0.00 1.66 -4.13"]}, "warnings_in_any_run_including_those_set_aside": {"cutoff_below_recommended": "The cutoff of 420 eV is below the recommended 500 eV."}, "run_times": ["a stretch of the search, which is many r²SCAN relaxations and elastic bands, in our DFT code (129 atoms): 5,479 s on 32 vCPUs (AMD EPYC).", "r²SCAN single point, at the higher cutoff and on the finer mesh, in our DFT code, 2 runs (129 atoms): 646 to 693 s each on 16 vCPUs (AMD EPYC).", "r²SCAN single point, at the higher cutoff and on the finer mesh, in our DFT code, 2 runs (129 atoms): 444 to 455 s each on 32 vCPUs (AMD EPYC)."]}